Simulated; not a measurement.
{"formula": "MoS2", "space_group": "P6_3/mmc", "property": "point defect", "of": {"defect": "O on S's site"}, "method": {"name": "r²SCAN+rVV10 supercell at one k-point, searched from several starting structures in PBEsol, corrected for its size, and set against HSE06's band edges", "program": "VASP 6.6.1, with our DFT code for the band edges and the permittivity, and pydefect 0.10.1 for the correction", "known_error": "This sort of defect wasn't checked systematically, but donors' levels deeper than 0.1 eV were 0.4 eV from measured ones on average, and anion vacancies' 0.6 eV; formation energies were 0.5 eV off for Schottky and Frenkel pairs, nearly all in halides, and a like calculation of neutral oxygen vacancies was 0.8 eV off."}, "notes": ["Charges from +2 to −2 were calculated, in a supercell of 54 atoms whose images lie 9.5 Å apart. There, at one mean-value k-point, away from Γ, VASP relaxed 18 defect structures with PBEsol, and then, with r²SCAN+rVV10, the best at each charge that the defect held. A relaxation stops, often at its first step in the second functional, once it is predicted to gain under 4 meV more in the first or 8 meV in the second, and that gain is counted. One that runs out of steps may have up to 50 meV left. The size correction (after Kumagai and Oba) uses a static permittivity of 5.6 to 14.8 by axis.", "An electron that might trap itself beside it wasn't sought. Only the nearest neighbours are listed, so longer bonds may be left out."], "caution": "Some of these results are doubtful; see the notes after them.", "values": {"stable_charges": null, "transition_levels": null, "formation_energy_with_fermi_level_at_valence_band_top_eV": null, "formation_energy_with_fermi_level_in_mid_gap_eV": null}, "structure": {"cell": {"a": 3.176, "c": 12.514}, "sites": [["Mo", "2b", 0, 0, 0.25], ["S", "4f", "1/3", "2/3", 0.1258]], "relaxed_in": "r²SCAN+rVV10", "starting_structure": "a calculated one from the Materials Project"}, "ground_state": {"method": "r²SCAN+rVV10", "program": "our DFT code", "energy_above_hull_meV_per_atom": 5, "magnetic_order": "none"}, "notes_on_the_results": {"notes": ["The band edges are HSE06's, by our DFT code, 1.4 eV apart. Aligned by the mean electrostatic potential, HSE06's valence-band top lies 0.28 eV below r²SCAN+rVV10's, and its conduction-band bottom 0.11 eV above r²SCAN+rVV10's, whose gap is 1.05 eV with the supercell's settings. Unless it is said below, a deep level stays put while those edges move, so its depth changes by that edge's shift.", "The defect's levels aren't settled, since at a charge of +2 the whole cell rearranged. Started from the same rearrangement, the perfect supercell falls by 0.29 eV in PBEsol, so at the search's rough settings the crystal itself isn't stable.", "The study goes on without counting those runs of the defect, so none of the numbers below is settled. That leaves no calculated state at a charge of +2, though one there may be stable. It may lie far lower, so any formation energy below may be far too high, and any charge beyond those that were calculated is a guess. The states that are counted give no level in the gap.", "At a charge of 0, it has 3 Mo at 2.07 Å, where S had 3 Mo at 2.40 Å, and lies 0.5 Å off the site.", "Formation energy, not settled: 0.45 eV with the Fermi level in mid-gap (0.45 eV at the valence-band top and 0.45 eV at the conduction-band bottom), under the conditions of growth that favour the defect most, with chemical potentials, counted from the elements at 0 K, of −3.23 eV for O and −1.48 eV for S, in equilibrium with solid MoO₂ from the Materials Project.", "At a charge of +2 at least one starting structure didn't settle, or rearranged the whole cell, and is left out.", "The remaining notes are on the crystal's structure and ground state.", "The crystal lies 5 meV per atom above another structure of this formula, a measured one (COD 1531960) in space group P6_3/mmc too but with its atoms arranged differently.", "At its size, the gap in r²SCAN+rVV10 is typically 20 to 40% too narrow, by our tests, and can be under half the real one."]}, "run_times": {"this_property": ["Our DFT code, r²SCAN single point, 2 runs (6 atoms): 3 s (98 k-points) and 3 s (432 k-points) on 4 vCPUs.", "Our DFT code, r²SCAN single point with band energies, 4 runs (6 atoms): from 3 s (98 k-points, bands at 6 k-points) to 6 s (243 k-points, bands at 4 k-points) on 4 vCPUs, summing to 18 s.", "Our DFT code, HSE06 single point with band energies (6 atoms, 243 k-points, bands at 3 k-points): 27 s on 16 vCPUs (AMD EPYC).", "Our DFT code, r²SCAN DFPT Γ-point phonons, permittivity and Born charges with their ground state (6 atoms, 243 k-points, 243-point k-mesh for the density and further k-points of its own for the field's response): 13 s on 16 vCPUs (AMD EPYC).", "pydefect, finite-size charge corrections, 17 runs: 3 to 4 s each on 4 vCPUs (Intel Xeon), summing to 52 s.", "Its runs, timed or not, include those on the perfect crystal, and any on an element, but not those behind its hull of competing phases."]}}